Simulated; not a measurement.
{"formula": "Sc3OsO", "space_group": "Cmcm", "property": "electric field gradients and quadrupole couplings", "method": {"name": "r²SCAN", "program": "dft", "known_error": "These runs use's own PAW data, which differ from the ground state's."}, "notes": ["The gradients are for atoms at rest. Vzz is the tensor's principal value of largest size. A coupling is the size of eQVzz/h, for the isotope's tabulated quadrupole moment Q (Stone, IAEA, INDC(NDS)-0833, 2021). A site's number counts its element's sites in the structure's order.", "Spin–orbit coupling is left out, which can move the gradients at and beside Os. In our tests it moved some heavy elements' by next to nothing, and Bi's in Bi₂Se₃ by over half.", "We haven't compared a gradient at Os with measurement, so the known error doesn't cover it."], "caution": "Some of these results are doubtful; see the notes after them.", "structure": {"cell": {"a": 3.301, "b": 11.632, "c": 8.346}, "sites": [["Sc", "4c", 0, 0.0517, 0.25], ["Sc", "8f", 0, 0.3644, 0.0552], ["Os", "4c", 0, 0.7352, 0.25], ["O", "4a", 0, 0, 0]], "relaxed_in": "r²SCAN", "starting_structure": "a calculated one from the Alexandria database"}, "values": {"sites": {"Sc1": {"Vzz_1e21_V_per_m2": 2.26, "asymmetry": 0.34, "isotope": "45Sc", "quadrupole_coupling_size_MHz": 12.0, "highest_NQR_line_MHz": 2.55}, "Sc2": {"Vzz_1e21_V_per_m2": -2.01, "asymmetry": 0.16, "isotope": "45Sc", "quadrupole_coupling_size_MHz": 10.7, "highest_NQR_line_MHz": 2.29}, "Os": {"Vzz_1e21_V_per_m2": 14.5, "asymmetry": 0.31, "Vzz_axis": "along c", "isotope": "189Os", "quadrupole_coupling_size_MHz": 302, "highest_NQR_line_MHz": 154}, "O": {"Vzz_1e21_V_per_m2": 2.06, "asymmetry": 0.61, "isotope": "17O", "quadrupole_coupling_size_MHz": 1.27, "highest_NQR_line_MHz": 0.359}}}, "ground_state": {"method": "r²SCAN", "program": "dft", "energy_above_hull_meV_per_atom": 35, "magnetic_order": "none"}, "notes_on_the_results": {"notes": ["By Löwdin's projections in the DFT code, Os's d orbitals hold 7.30 electrons, and dxy + dx²−y² − (dxz + dyz)/2 − dz² is −0.14, with z along the axis of Vzz. These counts move charge from anions to cations, so they compare only between sites with like neighbours, and to about 0.03 electron. A positive imbalance makes Vzz more positive, but uneven p orbitals, which aren't counted, often outweigh it.", "At Sc1, Sc2 and O, a coarser mesh of k-points may change the gradient by up to a quarter, or by 0.04 × 10²¹ V/m² where it is small."]}, "run_times": {"this_property": ["r²SCAN single point with electric field gradients (10 atoms, 2,430 k-points): 58 s on 4 vCPUs (Intel Xeon).", "r²SCAN single point with electric field gradients on a coarser k-mesh as a check (10 atoms, 1,176 k-points): 1.9 min on 4 vCPUs (Intel Xeon).", "r²SCAN single point (10 atoms, 600 k-points): 22 s on 4 vCPUs (AMD EPYC).", "Together these used 13 vCPU-minutes."]}}